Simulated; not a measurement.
{"formula": "Al7BN8", "space_group": "Cm", "property": "point defect", "of": {"defect": "Si on Al's site", "site": ["Al", "2a", 0.5158, 0, 0.004]}, "method": {"name": "HSE06 supercell at one k-point, with the atoms relaxed from where r²SCAN left them after a search in PBEsol, and corrected for its size, with r²SCAN's changes of energy in a larger supercell of 240 atoms", "program": "VASP 6.6.1, with our DFT code for the band gap and the permittivities, and pydefect 0.10.1 for the correction", "known_error": "Twenty donors' levels were 0.13 eV from measured ones on average, but the eight deeper than 0.1 eV were 0.3 off and the worst 1.2; those tests had no larger supercell and no relaxation in the hybrid."}, "notes": ["Only the nearest neighbours are listed, so longer bonds may be left out. An element's sites are numbered in the order in which the structure lists them.", "The remaining notes are on the crystal's structure and ground state.", "The gap in r²SCAN is typically 20 to 30% too narrow, by our tests."], "caution": "Some of these results are doubtful; see the notes after them.", "values": {"host_band_gap_eV": 5.06, "stable_charges": null, "transition_levels": [{"charges": "+1/-1", "above_valence_band_eV": null, "below_conduction_band_eV": null}]}, "structure": {"cell": {"a": 9.765, "b": 6.091, "c": 7.182, "beta": 132.7}, "sites": [["Al", "2a", 0, 0, 0], ["Al", "2a", 0.0951, 0, 0.6771], ["Al", "2a", 0.5158, 0, 0.004], ["Al", "4b", 0.2637, 0.2519, 0.5113], ["Al", "4b", 0.3422, 0.2446, 0.1726], ["B", "2a", 0.5887, 0, 0.6741], ["N", "2a", 0.3235, 0, 0.0039], ["N", "2a", 0.4203, 0, 0.6709], ["N", "2a", 0.7938, 0, 0.9766], ["N", "2a", 0.9055, 0, 0.6749], ["N", "4b", 0.0727, 0.2707, 0.5221], ["N", "4b", 0.1504, 0.2458, 0.1743]], "relaxed_in": "r²SCAN", "starting_structure": "an ordered model of a disordered alloy, made by putting other elements into a structure from the Materials Project or the Crystallography Open Database and relaxing it with the learned potential PET-OMat"}, "ground_state": {"method": "r²SCAN", "program": "our DFT code", "energy_above_hull_meV_per_atom": 136, "magnetic_order": "none"}, "notes_on_the_results": {"notes": ["Charges from +1 to −1 were calculated, in a supercell of 96 atoms whose images lie 9.8 Å apart. There, at one mean-value k-point, away from Γ, VASP relaxed 37 defect structures with PBEsol, and then, with r²SCAN, the best at each charge that the defect held. A relaxation stops, often at its first step in the second functional, once it is predicted to gain under 4 meV more in the first or 8 meV in the second, and that gain is counted. One that runs out of steps may have up to 50 meV left. The size correction (after Kumagai and Oba) uses a static permittivity of 8.9 to 9.6 by axis. Each of three sites of Al had its own search through the charges. The numbers here are for the site Al3, on which the defect costs least in PBEsol at a charge of +1. Of the five sites that Al has, only three were calculated.", "VASP then relaxed the perfect cell and three of the defect's structures in HSE06, on the same lattice. The perfect cell's atoms moved by up to 0.01 Å, which gained 0.01 eV, and the defect's structures were given the same moves beforehand. The valence-band top is the perfect cell's highest level, moved by r²SCAN's step from its k-point to the true top. The gap of 5.06 eV is HSE06's by our DFT code on r²SCAN's structure, less the 0.03 eV by which relaxing narrowed it at the cell's k-point.", "The study in r²SCAN has these doubts. At a charge of −1, but for the move of the conduction-band bottom to HSE06's, electrons are bound hardly more deeply than in the perfect crystal, if at all, and may lie on the host. So that charge isn't counted. Whether a charge more negative than 0 is stable isn't known, since that turns on an energy that this method can't give. The hybrid started only from its structures, so a level beside a charge of −1 isn't settled here either.", "With r²SCAN, VASP also relaxed the states that are stable or nearly so in a larger supercell, of 240 atoms whose images lie 14.4 Å apart, and corrected them likewise. That changed their energies by −0.01 eV at +1 and +0.07 eV at −1. HSE06 wasn't run in that cell, and its energies at those charges are given the same changes.", "As the Fermi level rises through the gap, the defect's charge seems to go from +1 to −1. (+1/−1) isn't settled: at a charge of 0, the search for a trapped electron found only one that has at most a quarter of its orbital on any one atom, and whose depth this method can't give. Such a carrier can still be a small polaron that one atom shares with its neighbours. By r²SCAN or r²SCAN+rVV10, with the self-interaction taken out, most that we examined had over two thirds of their orbital on seven atoms. Whatever that state's energy, the charges +1 and −1 cross 4.49 eV above the valence-band top and 0.57 eV below the conduction-band bottom, so the donor level is at least that deep. The charge of −1 may not be stable at all, since the state at a charge of 0 may lie lower.", "Counting from the valence-band top, the study from r²SCAN's energies, in HSE06's gap of 5.09 eV on r²SCAN's structure, has (+1/−1) unsettled at 4.62 eV. Not all of that study's levels are settled.", "At a charge of +1, it has 4 N at 1.75 to 1.78 Å, where Al had 4 N at 1.85 to 1.89 Å. At a charge of −1, it has 4 N at 1.73 to 1.78 Å, where Al had 4 N at 1.85 to 1.89 Å.", "The defect's own relaxation in HSE06 gained 0.00 eV at +1 and 0.02 eV at −1.", "The levels on the other sites are only for information, and are from r²SCAN's energies in the first supercell, counted from HSE06's valence-band top. On Al4 it costs 0.02 eV less in mid-gap, and has (+1/0) at 4.33 eV; (0/−1) at 4.96 eV. On Al5 it costs 0.06 eV more in mid-gap, and has (+1/−1) unsettled at 4.61 eV. So a lower state on another site may have been missed.", "These further numbers aren't settled. A state at a charge of 0 isn't counted, since a carrier is held only weakly or loosely, and a distortion that wasn't calculated might trap it. If it is counted, then by HSE06's own states, at +1, 0 and −1, the metastable (+1/0) lies 0.49 eV below the conduction-band bottom, and the uncounted state at a charge of 0 misses being stable by 0.08 eV.", "HSE06 often makes so wide a gap too narrow, by a few tenths of an eV or, in the widest, by over 2 eV, so levels may lie further from one edge or both than is given, and one just inside the true gap may be missed."]}, "run_times": {"this_property": ["Our DFT code, r²SCAN single point (16 atoms, 4×4×4 k-mesh): 10 s on 4 vCPUs (AMD EPYC).", "Our DFT code, HSE06 single point (16 atoms, 32 k-points): 18 s on 16 vCPUs (AMD EPYC).", "Our DFT code, r²SCAN single point with band energies (16 atoms, 108 k-points, bands at 4 k-points): 11 s on 4 vCPUs (AMD EPYC).", "Our DFT code, r²SCAN DFPT Γ-point phonons, permittivity and Born charges with their ground state (16 atoms, 4×4×4 k-mesh, further k-points of its own for the field's response): 24 s on 16 vCPUs (AMD EPYC).", "pydefect, finite-size charge corrections, 60 runs: 2 to 5 s each on 4 vCPUs, summing to 2.7 min.", "Its runs, timed or not, include those on the perfect crystal, and the semilocal search for the defect's structures."]}}